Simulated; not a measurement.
{"material": "amorphous SiO₂/largely crystalline HfO₂ with an oxide layer of Sn, at 3.6×10¹⁴ cations/cm²", "family": "thinner and thicker dipole layers between amorphous silica and largely crystalline hafnia", "design": {"dopant": "Sn", "codopant": null, "share": 50, "cations": 4}, "added_cations_1e14_per_cm2": {"Sn": 3.63}, "method": "Learned potentials made this structure. NEP89 quenched the two films, and PET-MAD relaxed them, and then, with every mass set to 25 u, melted the middle of the stack at 5000 K, held it at 3200 K for 4.5 ps, cooled it to 1400 K in 9 ps and then to 100 K, and relaxed it. r²SCAN at 500 eV (PAW, Γ point, dipole correction) then relaxed it for up to 12 steps, towards 0.12 eV/Å. Atoms tagged 0 stayed where the potentials put them, and those tagged 2 moved as one body. The undoped stacks' and crystalline oxides' values were calculated beforehand in the DFT code, with the same PAW files. A threshold shift is the vacuum step of a blank, which is the same stack with a layer of HfO₂, less this stack's. The blank's layer has as many cations as this one. What HSE06 adds to the blank is taken from a blank with eight. No cell was tested for whether bonds still join the silica to the hafnia.", "check_against_measurements": "At this dose the method failed its check. With La, Al and Y, mean shifts from the blank were 0.165 V off, where predicting no shift gives 0.166, though the three came out in the measured order. From the stack with no layer, which wasn't the check's zero, they were 0.05 V off. The measured values were interpolated or scaled from other doses, and the other elements and quantities are unchecked at this one. No measured shift was compared for Sn.", "limits": "There is no silicon channel, gate metal or fixed charge, and the layer was put at the interface by hand. The potentials have no explicit long-range electrostatics. PET-MAD's energies favour large dipoles more than r²SCAN's do, so it probably exaggerates differences between layers. The slab's free faces can set its gap. The melt's height is fixed by an assumed volume for each oxide, which the added thickness mostly repeats.", "note": "This is one small glass. Its step scatters from glass to glass by 0.6 to 1.2 V, depending on the layer, so only the mean of many is a prediction. A state's shares are as the DFT code divides it among the atoms, and another division would give other shares.", "zero_of_the_shifts": "The blank only adds HfO₂ to HfO₂, which should shift nothing, yet its vacuum step lies 0.21 ± 0.05 V from that of the stack with no layer, for an unknown cause. So the zero of these shifts is unsure by about that much, and those from the blank were mostly more negative than the measured ones. This layer's mean shift is negative from the blank and positive from the stack with no layer, so the calculation doesn't show which way it moves a threshold.", "threshold_shift_of_all_cells_V": {"mean": -0.082, "standard_error": 0.066, "cells": 118, "mean_from_the_stack_with_no_layer": 0.111}, "r2SCAN": {"vacuum_step_hafnia_less_silica_eV": -1.255, "slab_gap_eV": 2.627, "highest_filled_state_shares": {"O": 0.95, "Si": 0.01, "Hf": 0.03, "Sn": 0.01}, "lowest_empty_state_shares": {"O": 0.56, "Si": 0.02, "Hf": 0.03, "Sn": 0.39}, "threshold_shift_V": -0.36, "largest_force_left_eV_per_angstrom": 0.098, "dopants": {"Sn": {"effective_coordination_number": 4.83, "oxygen_bond_angstrom": 2.011, "share_of_its_oxygens_on_Si": 0.4, "share_of_its_oxygens_on_Hf": 0.75}}, "Si_O_Si_bridges": 42, "oxygens_on_one_Si": 12, "O_O_bonds": 0}, "structure_from_the_learned_potentials": {"cell_angstrom": [10.5, 10.5, 28.0], "elements": "O O Si O O O O Si O O O Si O O O Si O Si Si O O O O O O O Si O Si Si O O O Si O O Si O Si O Si O O O O Si O O Si O Si O O O O Si O O Si O O Si Si O O Si Si O Si Si O O O O Hf O O O O O O O O O Hf Hf O Hf Hf O O Hf O Hf O O O Hf O Hf Hf O O O O O O Hf Hf O O O Hf Hf O O Hf O Hf O O Hf O O O Hf O O O O Hf Hf O Hf O O O Hf O O O O Hf Hf O O O O Sn O Sn O Sn Sn O O", "tags": "100010011000011001001011001001101010111110011001111100111000010011110011221211122212221211122112112121212221221112121211222212211112221121112121111111111111", "positions_angstrom": [[6.301, 9.159, 9.915], [10.329, 9.98, 5.498], [3.38, 1.358, 6.201], [6.757, 5.049, 8.394], [0.993, 9.761, 9.884], [6.169, 8.656, 5.697], [4.841, 9.188, 7.88], [2.527, 6.044, 14.052], [4.771, 2.921, 14.407], [3.032, 5.545, 5.272], [8.821, 7.913, 5.574], [7.364, 7.682, 6.241], [7.902, 3.769, 6.426], [6.07, 7.352, 12.424], [2.833, 1.578, 10.188], [0.332, 0.782, 6.316], [10.494, 8.426, 7.606], [4.097, 2.059, 9.219], [10.331, 9.633, 8.695], [9.469, 2.91, 8.422], [9.294, 4.687, 10.382], [4.723, 3.605, 9.022], [5.081, 5.766, 10.536], [5.297, 0.978, 9.493], [10.488, 4.592, 6.717], [1.016, 7.548, 5.307], [10.217, 3.558, 9.7], [3.54, 8.05, 5.935], [9.413, 3.357, 6.861], [5.064, 6.068, 12.15], [8.722, 3.279, 12.486], [0.295, 0.471, 7.919], [10.474, 2.355, 10.775], [10.304, 8.426, 5.976], [2.435, 4.638, 14.929], [1.853, 0.997, 5.88], [2.004, 10.309, 13.738], [9.931, 3.787, 15.519], [2.298, 0.026, 10.55], [8.078, 5.732, 12.414], [10.138, 2.434, 12.385], [9.912, 2.078, 5.994], [6.963, 6.157, 5.937], [6.856, 3.891, 10.713], [0.985, 4.44, 9.184], [3.625, 4.202, 6.039], [1.872, 6.428, 7.438], [1.108, 6.519, 13.48], [7.64, 8.478, 9.33], [3.609, 9.594, 10.188], [5.844, 4.593, 9.668], [0.025, 1.248, 15.778], [3.558, 1.579, 7.808], [3.666, 2.724, 5.349], [3.481, 9.674, 14.126], [4.978, 9.873, 9.352], [0.903, 9.127, 17.093], [4.324, 0.111, 5.734], [2.386, 6.914, 5.954], [5.187, 4.408, 6.406], [7.48, 7.823, 7.84], [7.702, 7.267, 12.113], [4.714, 9.126, 6.278], [2.556, 3.998, 7.262], [8.666, 8.177, 13.036], [8.172, 4.416, 11.505], [5.802, 4.181, 14.395], [2.427, 1.25, 14.491], [6.7, 4.818, 6.783], [1.29, 4.928, 7.674], [8.004, 7.442, 10.517], [8.837, 9.584, 9.274], [6.416, 5.754, 22.663], [1.166, 8.508, 20.903], [0.997, 7.89, 18.571], [1.158, 5.78, 20.711], [9.611, 6.815, 18.432], [4.667, 1.009, 16.725], [6.378, 3.883, 19.116], [4.67, 8.51, 20.891], [4.669, 0.534, 20.706], [6.416, 0.504, 22.659], [5.875, 9.605, 14.908], [2.914, 5.755, 22.657], [9.919, 9.628, 21.2], [8.164, 1.791, 22.296], [1.982, 0.049, 12.138], [8.165, 7.04, 22.293], [1.299, 2.552, 18.857], [4.614, 3.65, 17.206], [9.98, 3.996, 18.967], [4.666, 1.792, 22.29], [4.665, 3.258, 20.9], [4.651, 2.288, 18.665], [6.451, 9.229, 19.111], [9.916, 8.192, 22.728], [0.774, 9.391, 14.209], [8.23, 2.764, 18.606], [6.414, 8.195, 22.715], [4.798, 7.853, 18.794], [4.666, 7.044, 22.284], [5.551, 5.41, 15.466], [6.414, 2.945, 22.724], [6.465, 1.414, 18.54], [1.162, 3.255, 20.9], [9.913, 5.75, 22.663], [8.172, 8.504, 20.903], [8.558, 2.212, 14.922], [9.911, 4.374, 21.193], [9.913, 2.943, 22.721], [5.626, 4.772, 12.896], [2.803, 4.089, 19.073], [6.12, 5.096, 17.423], [2.912, 4.376, 21.193], [1.628, 3.255, 16.962], [2.919, 8.194, 22.714], [9.902, 5.279, 17.014], [9.919, 0.502, 22.672], [4.673, 1.005, 14.801], [9.889, 9.268, 19.129], [2.913, 2.944, 22.72], [2.919, 9.627, 21.189], [8.172, 0.529, 20.715], [4.667, 5.78, 20.708], [9.626, 1.275, 13.382], [1.164, 1.791, 22.292], [2.92, 0.503, 22.657], [6.773, 1.161, 15.054], [8.277, 1.539, 16.912], [4.914, 8.842, 17.106], [2.924, 4.906, 17.091], [6.416, 4.376, 21.194], [8.162, 3.251, 20.9], [1.163, 7.042, 22.292], [10.069, 1.488, 18.659], [7.294, 3.704, 14.685], [8.163, 5.779, 20.711], [9.995, 0.05, 17.246], [6.683, 6.811, 18.308], [2.892, 8.441, 19.12], [1.161, 0.533, 20.711], [4.302, 6.17, 17.837], [6.422, 9.627, 21.189], [6.599, 0.147, 16.883], [9.587, 6.718, 15.679], [3.597, 6.309, 12.825], [0.901, 3.171, 13.066], [1.325, 6.087, 17.501], [4.488, 8.298, 15.26], [8.044, 4.365, 17.303], [1.175, 2.818, 15.012], [8.26, 9.39, 17.029], [8.157, 8.13, 18.684], [10.222, 7.73, 14.163], [2.883, 1.422, 18.805], [3.086, 6.961, 15.323]]}, "structure_after_r2SCAN": {"cell_angstrom": [10.5, 10.5, 28.0], "elements": "O O Si O O O O Si O O O Si O O O Si O Si Si O O O O O O O Si O Si Si O O O Si O O Si O Si O Si O O O O Si O O Si O Si O O O O Si O O Si O O Si Si O O Si Si O Si Si O O O O Hf O O O O O O O O O Hf Hf O Hf Hf O O Hf O Hf O O O Hf O Hf Hf O O O O O O Hf Hf O O O Hf Hf O O Hf O Hf O O Hf O O O Hf O O O O Hf Hf O Hf O O O Hf O O O O Hf Hf O O O O Sn O Sn O Sn Sn O O", "tags": "100010011000011001001011001001101010111110011001111100111000010011110011221211122212221211122112112121212221221112121211222212211112221121112121111111111111", "positions_angstrom": [[6.316, 9.156, 9.917], [10.329, 9.98, 5.498], [3.38, 1.358, 6.201], [6.757, 5.049, 8.394], [1.023, 9.738, 9.848], [6.169, 8.656, 5.697], [4.841, 9.188, 7.88], [2.532, 5.919, 13.958], [4.772, 2.751, 14.261], [3.032, 5.545, 5.272], [8.821, 7.913, 5.574], [7.364, 7.682, 6.241], [7.902, 3.769, 6.426], [6.064, 7.255, 12.474], [2.854, 1.562, 10.184], [0.332, 0.782, 6.316], [10.494, 8.426, 7.606], [4.11, 2.055, 9.214], [10.331, 9.633, 8.695], [9.469, 2.91, 8.422], [9.353, 4.649, 10.421], [4.723, 3.605, 9.022], [5.143, 5.754, 10.495], [5.317, 0.978, 9.471], [10.488, 4.592, 6.717], [1.016, 7.548, 5.307], [10.242, 3.527, 9.69], [3.54, 8.05, 5.935], [9.413, 3.357, 6.861], [5.074, 5.975, 12.109], [8.775, 3.207, 12.484], [0.295, 0.471, 7.919], [10.462, 2.261, 10.688], [10.304, 8.426, 5.976], [2.462, 4.496, 14.792], [1.853, 0.997, 5.88], [2.068, 10.152, 13.67], [9.984, 3.628, 15.39], [2.318, 0.005, 10.521], [8.068, 5.656, 12.414], [10.13, 2.259, 12.291], [9.912, 2.078, 5.994], [6.963, 6.157, 5.937], [6.911, 3.829, 10.674], [1.002, 4.419, 9.179], [3.625, 4.202, 6.039], [1.872, 6.428, 7.438], [1.101, 6.372, 13.394], [7.644, 8.449, 9.34], [3.641, 9.588, 10.19], [5.879, 4.555, 9.66], [0.052, 1.074, 15.571], [3.558, 1.579, 7.808], [3.666, 2.724, 5.349], [3.553, 9.492, 13.962], [5.0, 9.871, 9.345], [0.954, 8.944, 16.892], [4.324, 0.111, 5.734], [2.386, 6.914, 5.954], [5.187, 4.408, 6.406], [7.48, 7.823, 7.84], [7.695, 7.193, 12.116], [4.714, 9.126, 6.278], [2.556, 3.998, 7.262], [8.682, 8.092, 13.02], [8.208, 4.347, 11.508], [5.775, 4.028, 14.282], [2.494, 1.059, 14.466], [6.7, 4.818, 6.783], [1.29, 4.928, 7.674], [7.958, 7.379, 10.515], [8.853, 9.544, 9.307], [6.5, 5.603, 22.48], [1.25, 8.357, 20.72], [1.08, 7.73, 18.38], [1.242, 5.629, 20.529], [9.692, 6.647, 18.301], [4.737, 0.824, 16.596], [6.442, 3.711, 18.94], [4.754, 8.359, 20.708], [4.752, 0.384, 20.523], [6.5, 0.353, 22.476], [5.954, 9.47, 14.757], [2.997, 5.604, 22.474], [10.002, 9.477, 21.018], [8.248, 1.64, 22.113], [1.982, 0.005, 12.097], [8.249, 6.889, 22.11], [1.39, 2.374, 18.708], [4.7, 3.469, 17.032], [10.068, 3.825, 18.804], [4.75, 1.642, 22.107], [4.748, 3.107, 20.718], [4.734, 2.105, 18.492], [6.539, 9.058, 18.92], [10.0, 8.042, 22.545], [0.833, 9.229, 14.104], [8.305, 2.582, 18.44], [6.498, 8.044, 22.532], [4.869, 7.686, 18.614], [4.75, 6.894, 22.102], [5.49, 5.284, 15.323], [6.498, 2.794, 22.542], [6.554, 1.238, 18.392], [1.246, 3.105, 20.717], [9.997, 5.6, 22.48], [8.256, 8.354, 20.72], [8.561, 2.086, 14.759], [9.995, 4.224, 21.01], [9.996, 2.792, 22.538], [5.611, 4.633, 12.787], [2.888, 3.918, 18.901], [6.209, 4.919, 17.251], [2.996, 4.225, 21.01], [1.719, 3.082, 16.816], [3.003, 8.043, 22.531], [9.983, 5.099, 16.893], [10.003, 0.351, 22.489], [4.719, 0.83, 14.666], [9.961, 9.11, 18.94], [2.997, 2.793, 22.537], [3.003, 9.476, 21.006], [8.255, 0.378, 20.532], [4.751, 5.629, 20.525], [9.528, 1.078, 13.196], [1.248, 1.64, 22.109], [3.004, 0.352, 22.474], [6.808, 1.034, 14.91], [8.337, 1.358, 16.752], [4.994, 8.633, 16.908], [3.024, 4.747, 16.934], [6.5, 4.225, 21.012], [8.246, 3.1, 20.718], [1.247, 6.891, 22.109], [10.166, 1.316, 18.463], [7.268, 3.593, 14.633], [8.247, 5.628, 20.528], [10.051, -0.12, 17.053], [6.772, 6.642, 18.118], [2.968, 8.287, 18.931], [1.245, 0.382, 20.528], [4.39, 5.978, 17.719], [6.506, 9.476, 21.007], [6.664, -0.035, 16.724], [9.592, 6.562, 15.589], [3.593, 6.2, 12.729], [0.937, 2.908, 12.968], [1.404, 5.918, 17.343], [4.601, 8.098, 15.046], [8.127, 4.191, 17.17], [1.226, 2.642, 14.903], [8.329, 9.205, 16.836], [8.239, 7.96, 18.498], [10.25, 7.598, 14.107], [2.967, 1.243, 18.65], [3.11, 6.847, 15.208]]}, "run_times": ["melt and quench of 2 cells with the learned potential PET-MAD, 64 runs (156 atoms): 2,024 to 5,084 s each on 4 vCPUs (AMD EPYC, Intel Xeon).", "r²SCAN relaxation, 128 runs (156 atoms): 91 to 918 s each on 16 vCPUs (AMD EPYC, Intel Xeon).", "HSE06 single point, 4 runs (156 atoms): 401 to 711 s each on 16 vCPUs (AMD EPYC, Intel Xeon)."]}